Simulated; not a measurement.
{"formula": "NaAsP2O8", "space_group": "C2/m", "property": "relaxed structure and formation energy", "method": {"name": "r²SCAN", "program": "dft", "known_error": "On oxides and halides in our tests, it missed measured formation enthalpies by 0.07 eV per atom and volumes by 1% on average. Its competing phases and elements may have used any of our builds. Put on one zero, their energies agreed within 0.13 meV per atom in nine of ten, but about one magnetic run in fifty ended in another state."}, "notes": ["A learned potential took the relaxation's first steps, and DFT finished it. No distortion of lower symmetry was looked for, except any that an order of spins or orbitals brings, so the crystal may be unstable against one.", "The hull is built from a list of measured and predicted phases of these elements, in the same method. Most of those were relaxed by a learned potential and then loosely by DFT, which in a few left the potential's cell as it was.", "A label such as O1 counts that element's sites, in the structure's order.", "Our list of phases has no other structure of this formula, so none was compared.", "The gap in r²SCAN is typically 20 to 30% too narrow, by our tests."], "values": {"formation_energy_eV_per_atom": -2.003, "energy_above_hull_meV_per_atom": 17, "cohesive_energy_eV_per_atom": 4.79, "band_gap_eV": 3.34, "gap_is_direct": true, "least_direct_gap_eV": 3.34, "density_g_per_cm3": 3.41, "volume_Å3_per_atom": 11.68, "magnetic_order": "none", "dimensions_of_bonding": 3, "is_polar": false, "nearest_neighbours_Å": {"P–O": 1.47, "As–O": 1.79, "Na–O": 2.38}, "neighbours": {"Na": "10 O (2 at 2.38, 4 at 2.62 and 4 at 3.07 Å)", "As": "6 O (2 at 1.79 and 4 at 1.83 Å) [AsO₆ octahedron, angles 87 to 93°]", "P": "4 O (1 at 1.47, 1 at 1.56 and 2 at 1.58 Å)", "O1": "1 P at 1.56 Å and 1 As at 1.79 Å (P–O–As 137°)", "O2": "1 P at 1.47 Å and 3 Na (1 at 2.38 and 2 at 3.07 Å)", "O3": "1 P at 1.58 Å, 1 As at 1.83 Å (P–O–As 135°) and 1 Na at 2.62 Å"}, "shortest_distances_of_other_pairs_Å": {"Na–P": 3.43}, "lowest_mixture_of_other_formulas": [{"formula": "AsPO5", "space_group": "P2_12_12_1", "share_of_atoms": 0.583, "formation_energy_eV_per_atom": -1.743, "structure_is_from": "the Materials Project"}, {"formula": "NaPO3", "space_group": "P-1", "share_of_atoms": 0.417, "formation_energy_eV_per_atom": -2.407, "structure_is_from": "the Materials Project"}], "energy_above_that_mixture_meV_per_atom": 17}, "structure": {"cell": {"a": 7.706, "b": 5.03, "c": 7.234, "beta": 91.84}, "sites": [["Na", "2a", 0, 0, 0], ["As", "2c", 0, 0, 0.5], ["P", "4i", 0.3595, 0, 0.7097], ["O", "4i", 0.2309, 0, 0.5393], ["O", "4i", 0.2898, 0, 0.8961], ["O", "8j", 0.021, 0.2497, 0.3181]], "relaxed_in": "r²SCAN", "before_relaxation": {"source": "a calculated one from the Alexandria database", "space_group": "C2/m", "cell": {"a": 7.86, "b": 5.086, "c": 7.506, "beta": 90.23}, "sites": [["Na", "2a", 0, 0, 0], ["As", "2c", 0, 0, 0.5], ["P", "4i", 0.353, 0, 0.7053], ["O", "4i", 0.2296, 0, 0.5407], ["O", "4i", 0.2814, 0, 0.8874], ["O", "8j", 0.0275, 0.2502, 0.3208]]}}, "notes_on_the_results": {"notes": ["Through its 10 O, Na shares edges with 6 Na, 2 As and 4 P, and corners with 2 P. Through its 6 O, As shares edges with 2 Na, and corners with 6 P. Through its 4 O, P shares edges with 2 Na, and corners with 1 Na and 3 As.", "The formation energy is relative to bcc Na, black As (not its usual form), black P (measured enthalpies usually start from red P or else from white P, which lies higher) and O₂ molecules.", "No moments survive from a start with parallel spins.", "The band gap is direct, at the zone-boundary point k = (1, 0, 0). Here k is in the reciprocal axes of the conventional cell."]}, "run_times": {"relaxation_and_ground_state": ["The learned potential PET-MAD, first guess at the structure, which DFT may not use (12 atoms): 13 s on 4 vCPUs (AMD EPYC).", "r²SCAN single point, 2 runs (12 atoms): 11 s (60 k-points, spin-polarised) and 19 s (288 k-points) on 4 vCPUs (Intel Xeon).", "r²SCAN relaxation (12 atoms, 60 k-points, 7 steps): 11 s on 4 vCPUs (Intel Xeon).", "r²SCAN single point with band energies (12 atoms, 60 k-points, bands at 125 k-points): 8 s on 16 vCPUs (Intel Xeon).", "r²SCAN single point with band energies (12 atoms, 60 k-points, bands at 20 k-points): 7 s on 4 vCPUs (Intel Xeon).", "Together these used 6.2 vCPU-minutes."]}}